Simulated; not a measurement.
{"formula": "EuGdAgTe3", "space_group": "P2_1/m", "property": "Mössbauer parameters", "of": {"nucleus": "151Eu"}, "method": {"name": "r²SCAN+rVV10", "program": "dft", "known_error": "In our tests its isomer shifts missed 26 measured ones by 1.3 mm/s on average, of a range of 14."}, "notes": ["The parameters are for atoms at rest. Velocities are for the γ ray of 21.54 keV. The coupling is eQVzz, for the ground level's tabulated quadrupole moment Q of +903 mb (Stone, IAEA, INDC(NDS)-0833, 2021).", "The isomer shift is against EuF₃, from the density at the nucleus by a straight line that is fitted to the measured shifts of 26 sites. It spreads the shifts of Eu(II) about half as widely again as they are measured. For Eu(III) it has held only in oxides and a fluoride. Beside Cl and Br, r²SCAN left that ion partly divalent, and its shift 4 mm/s too low. We haven't compared this nucleus's calculated couplings with measured ones.", "Spin–orbit coupling is left out, which can move the gradients at and beside Eu, Gd and Te. In our tests it moved some heavy elements' by next to nothing, and Bi's in Bi₂Se₃ by over half.", "The gradients are those of the magnetic state, whose order, uneven filling of the orbitals or slight distortion can give a site a gradient or an asymmetry that the structure's symmetry forbids.", "In a metal, Eu that is really trivalent or of intermediate valence can come out too nearly divalent, with a shift that is several mm/s too low.", "The remaining notes are on the crystal's structure and ground state.", "r²SCAN can make the volume of a compound of divalent Eu 5% too small."], "caution": "The crystal's structure or ground state is in some doubt; see the notes after the results.", "structure": {"cell": {"a": 8.833, "b": 4.377, "c": 9.845, "beta": 103.64}, "sites": [["Ag", "2e", 0.0824, 0.25, 0.0808], ["Eu", "2e", 0.1926, 0.25, 0.7477], ["Gd", "2e", 0.677, 0.25, 0.6679], ["Te", "2e", 0.0883, 0.25, 0.3692], ["Te", "2e", 0.5717, 0.25, 0.3409], ["Te", "2e", 0.7399, 0.25, 0.9884]], "relaxed_in": "r²SCAN+rVV10", "starting_structure": "a calculated one from the Open Quantum Materials Database"}, "values": {"sites": {"Eu": {"isomer_shift_mm_per_s": -12.6, "quadrupole_coupling_mm_per_s": -6.31, "Vzz_1e21_V_per_m2": -5.02, "asymmetry": 0.16, "Vzz_axis": "along b"}}}, "ground_state": {"method": "r²SCAN+rVV10", "program": "dft", "energy_above_hull_meV_per_atom": 0, "magnetic_order": "ferromagnetic", "kind_of_order_is_decided_in_this_method": false}, "notes_on_the_results": {"notes": ["No hyperfine field is given, since in our tests at Eu and Gd its contact part was 3 to 8 times the whole measured field.", "The remaining notes are on the crystal's structure and ground state.", "The crystal's relaxation moved far from the starting structure.", "The magnetic order is undecided, since the lowest states are too close to rank with confidence.", "r²SCAN puts europium's filled 4f states too high, which often closes a gap, and then makes its magnetic order unreliable. In that functional the crystal's electrons nearly fill whole bands, so the real one may well be a semiconductor.", "Spin–orbit coupling takes the ground state's density of states at the Fermi level from 0.15 to 0.00 per eV per atom.", "r²SCAN+rVV10 can choose the wrong magnetic order in a metal."]}, "run_times": {"this_property": ["r²SCAN+rVV10 single point with electric field gradients, 2 runs (12 atoms, spin-polarised): 2.6 min (240 k-points) and 4.8 min (540 k-points) on 16 vCPUs (Intel Xeon)."]}}